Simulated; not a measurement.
{"fragment": "SiF3I", "formula": "SiF3I", "face": "CoSi(100)", "about": "Part of a network of reactions for the thermal atomic layer deposition of CoSi on itself. The slab was cut from the crystal at rev-vdW-DF2's lattice (a = 4.419 Å), and is 7.5 Å thick, with its lowest 50% of atoms held and Co and Si outermost. In rev-vdW-DF2 it had the lowest surface energy, by only 1 to 3%, of 29 endings of 6 low-index faces that aren't polar, each in its smallest cell, at chemical potentials midway between those of the film's equilibria with its two neighbouring solids. In rev-vdW-DF2's tests of this slab with Cl, CO and an adatom, a finer k-mesh than the energies' moved an energy of adsorption by up to 0.008 eV (0.5%), a wider cell (where the site was the same) by 0.005 eV (0.3%), and more held layers by 0.01 eV (0.7%), where the percentages are of those energies' mean size. The clean slab has no moment in rev-vdW-DF2, but r²SCAN+rVV10 has a magnetic state that is 20 meV an atom lower, which isn't used.", "method": "Plane-wave PAW DFT. rev-vdW-DF2 made the structures and vibrations, from starts that learned potentials proposed, and r²SCAN+rVV10, optB88-vdW and RPBE are single points on those structures. optB88-vdW is close kin to rev-vdW-DF2, so their agreement shows little, and RPBE has no dispersion, so it binds large fragments too weakly. A star marks what is adsorbed. Each fragment is alone in its cell on a clean face, where a film that grows is crowded and rough. Energies are electronic, with no zero-point energy unless they say so. The slab is Co48Si48, with its lowest 48 atoms held, in a cell of 1.17 nm² by 25 Å, with a dipole correction. Its k-mesh is 2×2 shifted for structures and 3×3 for energies, which are extrapolated from a Gaussian smearing of 0.2 eV. Each energy had a search for lower electronic states. rev-vdW-DF2's also tested for a magnet, and the other methods have spin only where it found one. Free molecules and solids were relaxed in rev-vdW-DF2 too, in cells and meshes of their own, and each method has one cutoff for them and the slab. Atoms count as bonded within 1.22 times the sum of their covalent radii plus 0.1 Å, and hollows of different stacking aren't told apart. Wavenumbers are with the slab held still, so by the reduced mass the stretch of a bond to one of its atoms is too low, by up to about half where that atom is much the lighter.", "search": "The learned potential PET-MAD relaxed 112 starts, which were made by bringing the free molecule down onto the face, so a form that lies behind a barrier isn't among them. It then tried 96 changes to the lowest. Another learned potential relaxed 144 more starts. DFT relaxed 5 of the proposed structures.", "known_errors": ["Against 9 binding energies of H, O and small molecules on Ru, Rh and Ir, derived from measurements, the mean absolute error was 0.33 eV (29% of the mean size) in rev-vdW-DF2, 0.49 (43%) in r²SCAN+rVV10, 0.33 (29%) in optB88-vdW and 0.29 (25%) in RPBE. In rev-vdW-DF2, all of them were too strong. RPBE's error is mostly that of NH₃ and two alkanes, which it binds too weakly or not at all. In rev-vdW-DF2, 7 differences between them of over 0.2 eV (0.61 on average) were 25% off, and 100% had the right sign. So rev-vdW-DF2 missed our pass mark (0.2 eV and 25%, with differences under 50% off and 85% right in sign). Trends between faces are barely tested. No measured case had a halogen, a precursor or a large ligand, or was on Mo or a compound.", "A random 75 early fragments were searched again, about three times as hard and from another seed. In rev-vdW-DF2 that found a state over 0.1 eV lower (3% of a mean formation energy) in 6 of them, by at most 0.8 eV. The larger ones among them had had about 50 to 65 starts on PET-MAD, where later ones have 112."], "adsorption_energy_eV": {"reaction": "SiF3I(g) → SiF3I*", "rev-vdW-DF2": -0.74, "r²SCAN+rVV10": -0.84, "optB88-vdW": -0.79, "RPBE": -0.04, "range": "0.80 eV, 133% of their mean size (0.10 eV without RPBE)", "signs": "agree"}, "formation_energy_eV": {"reaction": "3 HF(g) + SiH4(g) + HI(g) → SiF3I* + 4 H2(g)", "rev-vdW-DF2": -5.16, "r²SCAN+rVV10": -5.58, "optB88-vdW": -5.39, "RPBE": -4.02, "range": "1.56 eV, 31% of their mean size (0.42 eV without RPBE)", "signs": "agree"}, "desorption": {"about": "Whole, by detailed balance with an ideal gas, assuming that every collision sticks with no barrier, on 15 sites a nm². It may react sooner. The adsorbate's atoms vibrate harmonically on a rigid slab, with imaginary modes and those under 50 cm⁻¹ raised to that, which understates the entropy of what is loosely bound.", "°C": [200, 300, 400], "rev-vdW-DF2_zero_point_change_on_adsorbing_eV": 0.01, "free_energy_of_adsorption_at_10_Pa_eV": {"rev-vdW-DF2": [0.5, 0.74, 0.98], "r²SCAN+rVV10": [0.39, 0.63, 0.87], "optB88-vdW": [0.44, 0.69, 0.92]}, "log10_rate_constant_per_s": {"rev-vdW-DF2": [9.0, 10.2, 11.0], "r²SCAN+rVV10": [7.9, 9.3, 10.2], "optB88-vdW": [8.5, 9.7, 10.6], "range": [1.1, 0.9, 0.8]}, "unbound_at_this_structure_or_too_weakly_bound_for_a_rate_in": ["RPBE"]}, "in_rev-vdW-DF2": {"bonded": "I to 1 Co", "bonds_to_the_slab_Å": {"I5–Co(s)": [2.6]}, "own_bonds_Å": {"F1–Si2": 1.58, "Si2–F3": 1.58, "Si2–F4": 1.58, "Si2–I5": 2.46}, "bader_charge_e": 0.03, "bader_charges_e": {"F1": -0.84, "Si2": 2.93, "F3": -0.85, "F4": -0.85, "I5": -0.36}, "work_function_eV": {"clean": 4.79, "with_it": 4.57}, "d_band_centre_of_the_bonded_atoms_when_clean_eV": -1.05, "largest_move_of_a_slab_atom_Å": 0.11, "wavenumbers_cm-1": "13 27 27 37 49 81 157 160 205 294 301 430 797 944 946", "structure_Å": "F1 0.00 0.00 5.16; Si2 -0.02 -0.25 3.59; F3 1.38 0.17 3.00; F4 -0.24 -1.80 3.34; I5 -1.84 1.08 2.62; Co(s) -1.92 0.72 0.04"}, "run_times": ["a search for a fragment's poses with the learned potential PET-MAD (101 atoms): 777 s on 16 vCPUs (AMD EPYC).", "relaxations with a learned potential, and not DFT (101 atoms): 23 s on one shared H100.", "rev-vdW-DF2 relaxation of a slab, 6 runs (96 to 101 atoms): 26 to 545 s each on 16 vCPUs (AMD EPYC, Intel Xeon).", "rev-vdW-DF2 single point on a slab, with a search for lower electronic states, 3 runs (96 to 101 atoms): 18 to 2,728 s each on 16 vCPUs (AMD EPYC, Intel Xeon).", "r²SCAN+rVV10 single point on a slab, with a search for lower electronic states, 2 runs (96 to 101 atoms): 173 to 208 s each on 16 vCPUs (AMD EPYC).", "optB88-vdW single point on a slab, with a search for lower electronic states, 2 runs (96 to 101 atoms): 42 to 77 s each on 16 vCPUs (AMD EPYC, Intel Xeon).", "RPBE single point on a slab, with a search for lower electronic states, 2 runs (96 to 101 atoms): 36 to 66 s each on 16 vCPUs (AMD EPYC).", "rev-vdW-DF2 force constants of an adsorbate by finite differences in the DFT code (101 atoms): 512 s on 16 vCPUs (AMD EPYC)."]}